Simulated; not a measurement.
{"formula": "AgMoO2(PO4)", "space_group": "P2_1/c", "property": "surface energy and band edges", "of": {"face": "(0 1 0)", "termination": "Ag, with O at 0.59 Å and AgO at 1.00 Å beneath it as cut"}, "method": {"name": "r²SCAN on a slab, with HSE06 for the band edges that are marked so", "program": "dft", "known_error": "In our tests on ten faces, ionisation energies were on average 0.4 eV off in HSE06 and 0.8 in r²SCAN, and up to 1.1 and 1.7 too low (MgO), and seven faces' affinities 0.3 and 0.4 eV off on average, and up to 0.9 and 1.2; the surface energy is untested."}, "notes": ["The band edges are the crystal's own, and leave out the face's states in the gap.", "The cut isn't flat, but goes round some atoms.", "The slab is bare and stoichiometric. A learned potential (PET-OMat) chose its cut and starting positions, from which r²SCAN relaxed it, with its middle held. A reconstruction may have been missed.", "The remaining notes are on the crystal's structure and ground state.", "r²SCAN puts Cu's and Ag's filled d levels too high, so such a compound's gap is typically 0.8 to 1.5 eV too narrow, and can close."], "values": {"surface_energy_J_per_m2": 0.43, "ionisation_energy_eV": 7.15, "electron_affinity_eV": 4.97, "ionisation_energy_hse06_eV": 7.99, "electron_affinity_hse06_eV": 4.63, "gap_at_face_eV": 1.61, "filled_surface_states_above_valence_top_eV": 0.17, "empty_surface_states_below_conduction_bottom_eV": 0.4, "tensile_surface_stress_averaged_over_directions_N_per_m": 0.1, "outer_atoms_move_out_from_slab_middle_A": {"Ag": -0.84}}, "structure": {"cell": {"a": 6.346, "b": 11.924, "c": 13.408, "beta": 115.66}, "sites": [["Ag", "4e", 0.0829, 0.213, 0.1255], ["Ag", "4e", 0.3725, 0.7019, 0.8587], ["Mo", "4e", 0.1438, 0.1014, 0.8851], ["Mo", "4e", 0.3759, 0.6019, 0.1311], ["P", "4e", 0.1897, 0.1129, 0.4356], ["P", "4e", 0.3663, 0.5414, 0.6233], ["O", "4e", 0.0373, 0.1644, 0.7556], ["O", "4e", 0.0626, 0.5683, 0.1208], ["O", "4e", 0.1072, 0.9613, 0.8581], ["O", "4e", 0.1492, 0.6164, 0.5959], ["O", "4e", 0.1957, 0.2374, 0.4656], ["O", "4e", 0.2741, 0.6752, 0.0078], ["O", "4e", 0.2918, 0.0704, 0.0624], ["O", "4e", 0.2955, 0.096, 0.3526], ["O", "4e", 0.3342, 0.0509, 0.5429], ["O", "4e", 0.444, 0.7037, 0.2316], ["O", "4e", 0.4765, 0.1083, 0.9174], ["O", "4e", 0.4961, 0.5248, 0.7476]], "relaxed_in": "r²SCAN", "starting_structure": "a calculated one from the Materials Project", "slab": {"atoms": 144, "thickness_A": 23.8, "surface_cell": {"a": 6.35, "b": 12.1, "gamma": 92.6}}}, "ground_state": {"method": "r²SCAN", "program": "dft", "energy_above_hull_meV_per_atom": 0, "magnetic_order": "none"}, "notes_on_the_results": {"notes": ["The cut breaks 7.8 Ag–O (2.25 to 2.52 Å) and 2.6 Mo–O (2.16 Å) bonds per nm², besides 7.8 Ag–O (2.78 to 3.08 Å) contacts, for the two new faces together."]}, "run_times": {"this_property": ["The learned potential PET-OMat, first guess at the structure, which DFT may not use (72 atoms): 18 s on 4 vCPUs (AMD EPYC).", "The learned potential PET-OMat, screening and relaxations of candidate slabs, 5 runs: from 11 s (at most 128 atoms) to 33 min (at most 200 atoms, 8 faces) on 16 vCPUs (AMD EPYC), summing to 52 min.", "r²SCAN relaxation in a fixed cell, 7 runs (cell with vacuum): from 47 s (72 atoms, 6 k-points, 10 steps) to 3.8 min (144 atoms, 3 k-points, 21 steps) on 16 vCPUs (AMD EPYC), summing to 14 min.", "r²SCAN single point, 13 runs: from 18 s (72 atoms, 24 k-points) to 5.6 min (216 atoms, 8 k-points, cell with vacuum) on 16 vCPUs (AMD EPYC), summing to 18 min.", "r²SCAN single point (72 atoms, 2 k-points, cell with vacuum): 31 s on 4 vCPUs (AMD EPYC).", "r²SCAN single point (216 atoms, 36 k-points, cell with vacuum): 24 min on 32 vCPUs (Intel Xeon).", "r²SCAN single point with band energies, 5 runs: from 16 s (72 atoms, 8 k-points, bands at 1 k-point) to 3.4 min (144 atoms, 8 k-points, bands at 17 k-points, cell with vacuum) on 16 vCPUs (AMD EPYC), summing to 8.5 min.", "HSE06 single point with band energies (72 atoms, 6 k-points, bands at 1 k-point): 76 s on 32 vCPUs (AMD EPYC).", "HSE06 single point, 2 runs (72 atoms, cell with vacuum): 51 s (2 k-points) and 1.7 min (4 k-points) on 16 vCPUs (AMD EPYC).", "Together these used 39 vCPU-hours.", "These runs were for 5 cuts of its faces together."]}}